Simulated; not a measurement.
{"material": "amorphous AlErO₃ on monolayer MoTe₂", "family": "amorphous insulators on monolayer channels", "design": {"channel": "MoTe2", "host": "Al", "guest": "Er", "share": 0.5, "nitrogen": 0}, "what": "one periodic stack of amorphous AlErO₃ and monolayer MoTe₂, with two interfaces", "formula": "Al30Er30Mo12H8O94Te24", "method": "A stack is periodic, with one perfect trigonal prismatic sheet of 12 formula units between the two faces of a film of the insulator. The film was melted and quenched alone by the learned potential PET-MAD, with every mass set to 25 u, and four hydrogens on each face, which extra anions balance (two H₂O in an oxide). Restraints kept it within 21 Å, the anions apart, and each hydrogen on an anion near its face. That potential, with D3's dispersion, laid the sheet on the film and set the stack's height. Then r²SCAN+rVV10 relaxed its atoms for up to about eight steps at Γ, and r²SCAN at one other k-point lined up the sheet and the film's middle by the potentials at their atoms. The insulator's edges are medians over 6 cells of the glass alone, which PET-MAD quenched and r²SCAN relaxed. They are from PBE0 with 1/ε∞ of exact exchange, in one snapshot of PET-MAD's zero-point and 300 K vibrations. The sheet is cut from the 2H crystal, as r²SCAN+rVV10 relaxes that. Its edges are the free sheet's in HSE06, each moved as spin–orbit coupling moves r²SCAN's. The code is our DFT code, but for the crystal, the spin–orbit shifts and the glass's ε∞, which are VASP's.", "check_against_measurements": {"summary": "This method failed its check, against 20 barriers for holes by photoemission on MoS₂ and WS₂ of one or more layers. A change of insulator was 1.31 eV off (root mean square), where 0.5 was allowed and predicting no change gives 1.28. The values were 1.0 eV off, and the worst, one each of TiO₂ and ZnO, 2.5 eV. Three changes of channel on silica were 0.95 eV off, against 0.57. Six conduction edges by internal photoemission were from 0.4 eV too low to 1.4 eV too high. These figures are from before hydrogen was tethered to the anions in the melt. The channel's gap, which the barrier for electrons subtracts, is unchecked, as are the density, the permittivity and the bonds.", "properties": {}}, "known_limit": "Where our DFT code holds a lanthanide's 4f shell in the core, it uses pslibrary's PAW files with an added f projector. That projector was set by agreement with VASP, so a repeat in VASP isn't wholly independent.", "caveats": ["The barriers rest on the dipoles of the film's faces, which the potential and the assumed amount of hydrogen set, and the standard errors leave that out. The potential feels no long-range field, and nothing keeps a film unpolarised. So a stack's barriers are for the film's middle, between faces whose own can differ by 2 eV. An insulator that is grown on a sheet may meet it quite differently, and its screening of the sheet's gap isn't included.", "A stack has a gap if r²SCAN gives it over 0.3 eV at its one k-point. The others are averaged in, and the mean is unsound if they are the majority.", "The learned potential treated Er as Y. DFT has Er with its 4f shell in the core, so the edges leave out any 4f levels.", "By our own rule, a cell is partly crystallised if its cations' strongest Bragg peak is over half a perfect crystal's. Glassy ones have 0.15 to 0.4 of it, and some lie between.", "The hybrid's gaps of these glasses can miss those of real films by about 2 eV either way. Silica's is 9.9 eV against a measured 8.9 (Afanas'ev and Stesmans, 2000).", "The quick quench leaves defects in some films, such as molecules of water, or silicon with under four anions."], "this_stack": {"electron_barrier_ev": 2.026, "hole_barrier_ev": 2.984, "r2scan_gap_at_one_k_point_ev": 1.523}, "mean_of_all_stacks": {"electron_barrier_ev": 2.323, "hole_barrier_ev": 2.687, "percent_with_a_gap": 100.0}, "partly_crystallised": false, "strongest_bragg_peak_of_the_cations": 0.172, "closest_pair_across_without_hydrogen": {"atoms": "Te–O", "angstrom": 3.17}, "hydrogens_on_no_anion": 0, "quench_ps": 14.1, "structure_from_learned_potential": {"lattice_angstrom": [[12.271, 0.0, 0.0], [-6.135, 10.627, 0.0], [0.0, 0.0, 26.144]], "sites_fractional": [["Mo", 0.159, 0.6752, 0.0705], ["Te", 0.827, 0.3414, 0.0023], ["Te", 0.8243, 0.34, 0.1399], ["Mo", 0.3252, 0.0077, 0.0701], ["Te", 0.9918, 0.6749, 0.0026], ["Te", 0.9929, 0.674, 0.1404], ["Mo", 0.158, 0.174, 0.0717], ["Te", 0.8273, 0.8429, 0.0029], ["Te", 0.8244, 0.8398, 0.1407], ["Mo", 0.3255, 0.508, 0.0704], ["Te", 0.9897, 0.1733, 0.0039], ["Te", 0.9919, 0.1739, 0.1411], ["Mo", 0.491, 0.8405, 0.0693], ["Te", 0.157, 0.5058, 0.0024], ["Te", 0.1595, 0.5087, 0.1391], ["Mo", 0.4928, 0.3432, 0.0702], ["Te", 0.157, 0.0062, 0.003], ["Te", 0.16, 0.0078, 0.14], ["Mo", 0.6601, 0.6751, 0.0703], ["Te", 0.3244, 0.3406, 0.0022], ["Te", 0.326, 0.3422, 0.1395], ["Mo", 0.8244, 0.0072, 0.0723], ["Te", 0.4921, 0.6733, 0.0011], ["Te", 0.4938, 0.6755, 0.1379], ["Mo", 0.6593, 0.1746, 0.0701], ["Te", 0.3242, 0.8406, 0.0007], ["Te", 0.326, 0.8422, 0.1383], ["Mo", 0.8262, 0.5078, 0.0712], ["Te", 0.4924, 0.175, 0.0016], ["Te", 0.4925, 0.1768, 0.1374], ["Mo", 0.9922, 0.8409, 0.0721], ["Te", 0.6607, 0.5085, 0.0018], ["Te", 0.6591, 0.5086, 0.1393], ["Mo", 0.9913, 0.34, 0.072], ["Te", 0.6604, 0.0078, 0.0019], ["Te", 0.6541, 0.0058, 0.139], ["O", 0.8113, 0.9686, 0.7332], ["Al", 0.5916, 0.1607, 0.4857], ["Al", 0.4625, 0.8328, 0.3697], ["Er", 0.339, 0.186, 0.7658], ["Al", 0.2702, 0.7425, 0.2781], ["Al", 0.5309, 0.1646, 0.6891], ["O", 0.2571, 0.805, 0.8446], ["Al", 0.0347, 0.5733, 0.3459], ["O", 0.8942, 0.672, 0.5832], ["O", 0.898, 0.1809, 0.4036], ["Er", 0.4559, 0.5279, 0.3644], ["Er", 0.9118, 0.1857, 0.3154], ["O", 0.116, 0.1592, 0.3496], ["Er", 0.2883, 0.8827, 0.6938], ["O", 0.5279, 0.2665, 0.7357], ["Er", 0.2501, 0.5882, 0.4485], ["Er", 0.0742, 0.1893, 0.4301], ["O", 0.8798, 0.7319, 0.2894], ["O", 0.2752, 0.0665, 0.8381], ["O", 0.7682, 0.0197, 0.5407], ["O", 0.4264, 0.1719, 0.3523], ["O", 0.0391, 0.5679, 0.6786], ["O", 0.9638, 0.9474, 0.5701], ["Er", 0.2275, 0.4004, 0.7813], ["Al", 0.1523, 0.099, 0.8509], ["Er", 0.5514, 0.3083, 0.5852], ["Al", 0.8723, 0.7841, 0.5495], ["O", 0.5085, 0.3868, 0.3954], ["O", 0.1786, 0.8083, 0.2595], ["O", 0.4807, 0.708, 0.3514], ["O", 0.4094, 0.1135, 0.6418], ["Al", 0.6788, 0.8646, 0.5583], ["O", 0.3601, 0.7097, 0.2361], ["O", 0.639, 0.6099, 0.3265], ["O", 0.5228, 0.7909, 0.5862], ["O", 0.5724, 0.8109, 0.4952], ["O", 0.5353, 0.0213, 0.4521], ["O", 0.5179, 0.444, 0.6319], ["O", 0.4027, 0.5844, 0.6635], ["O", 0.111, 0.9575, 0.3012], ["O", 0.381, 0.3503, 0.3053], ["Er", 0.7189, 0.0229, 0.4428], ["Al", 0.4379, 0.7878, 0.5311], ["Al", 0.3579, 0.9178, 0.4599], ["O", 0.3834, 0.8887, 0.6238], ["O", 0.3587, 0.3624, 0.7276], ["O", 0.7802, 0.4941, 0.695], ["Al", 0.0498, 0.4865, 0.6264], ["Er", 0.5811, 0.9355, 0.6495], ["Er", 0.3945, 0.3919, 0.4947], ["Er", 0.3744, 0.7106, 0.8329], ["O", 0.5538, 0.1321, 0.5548], ["O", 0.7213, 0.8614, 0.6308], ["O", 0.1133, 0.1583, 0.6648], ["Er", 0.1398, 0.8773, 0.8047], ["Er", 0.5788, 0.6488, 0.6218], ["O", 0.3587, 0.7947, 0.4223], ["O", 0.1901, 0.2132, 0.8028], ["O", 0.1041, 0.1613, 0.5141], ["O", 0.0395, 0.5622, 0.571], ["Er", 0.9397, 0.6865, 0.6774], ["Al", 0.1404, 0.4451, 0.3204], ["O", 0.0065, 0.9249, 0.4013], ["O", 0.0284, 0.2449, 0.7453], ["O", 0.2862, 0.6616, 0.5245], ["O", 0.8886, 0.5204, 0.3142], ["O", 0.1732, 0.5975, 0.3089], ["Al", 0.8748, 0.8691, 0.4415], ["O", 0.5208, 0.0284, 0.7161], ["Er", 0.9542, 0.2174, 0.6616], ["O", 0.6526, 0.2643, 0.6487], ["O", 0.3883, 0.5946, 0.7738], ["O", 0.544, 0.2657, 0.4663], ["Al", 0.9362, 0.0642, 0.5364], ["O", 0.0658, 0.7194, 0.752], ["O", 0.5468, 0.8747, 0.8289], ["O", 0.3924, 0.9045, 0.5283], ["O", 0.7626, 0.3571, 0.3967], ["O", 0.4294, 0.5757, 0.4475], ["Er", 0.6095, 0.0292, 0.2826], ["O", 0.916, 0.7903, 0.4862], ["O", 0.1818, 0.8279, 0.4811], ["O", 0.8959, 0.3583, 0.6282], ["O", 0.2675, 0.5033, 0.8594], ["Er", 0.0182, 0.0569, 0.7465], ["O", 0.0735, 0.5684, 0.4134], ["O", 0.7994, 0.0894, 0.2458], ["O", 0.6126, 0.8525, 0.2602], ["O", 0.9919, 0.3931, 0.3465], ["O", 0.2138, 0.0006, 0.7327], ["Er", 0.5863, 0.4622, 0.7097], ["Al", 0.0406, 0.7896, 0.293], ["O", 0.7559, 0.2104, 0.4853], ["Er", 0.1884, 0.7688, 0.5597], ["O", 0.1296, 0.4082, 0.6448], ["O", 0.2865, 0.231, 0.4414], ["Al", 0.418, 0.21, 0.4187], ["Er", 0.1139, 0.9933, 0.6319], ["O", 0.9005, 0.0128, 0.4688], ["Er", 0.0111, 0.7182, 0.4316], ["O", 0.9472, 0.8797, 0.687], ["Er", 0.7015, 0.4692, 0.4436], ["Al", 0.4062, 0.6737, 0.7164], ["O", 0.7456, 0.3965, 0.5589], ["O", 0.713, 0.7886, 0.425], ["O", 0.0702, 0.4686, 0.7767], ["Al", 0.8871, 0.5372, 0.5495], ["O", 0.698, 0.6757, 0.6915], ["O", 0.0272, 0.966, 0.8193], ["Al", 0.0186, 0.9924, 0.3406], ["O", 0.2744, 0.3988, 0.5591], ["Al", 0.1217, 0.3109, 0.5357], ["O", 0.8356, 0.2877, 0.7232], ["O", 0.2405, 0.4234, 0.3628], ["Al", 0.2241, 0.2963, 0.3182], ["O", 0.0802, 0.7392, 0.3507], ["O", 0.5952, 0.5412, 0.4919], ["Al", 0.7986, 0.3662, 0.6775], ["Er", 0.9185, 0.3648, 0.4342], ["O", 0.1175, 0.1432, 0.9078], ["O", 0.4555, 0.0686, 0.2569], ["O", 0.3878, 0.8677, 0.318], ["O", 0.1084, 0.3698, 0.4744], ["O", 0.9748, 0.2195, 0.5684], ["Er", 0.3024, 0.992, 0.3144], ["Er", 0.7707, 0.2133, 0.5722], ["O", 0.3753, 0.2367, 0.5429], ["Al", 0.7785, 0.5911, 0.3247], ["O", 0.7122, 0.744, 0.5467], ["Er", 0.2222, 0.0667, 0.5007], ["Er", 0.6921, 0.8062, 0.3284], ["Er", 0.6532, 0.9897, 0.7703], ["Er", 0.2893, 0.3764, 0.6453], ["O", 0.6241, 0.9551, 0.3634], ["Al", 0.5035, 0.3298, 0.331], ["O", 0.7553, 0.1032, 0.6396], ["Al", 0.1095, 0.6041, 0.7388], ["O", 0.2427, 0.9804, 0.5693], ["O", 0.8186, 0.6203, 0.3922], ["O", 0.8943, 0.5404, 0.4825], ["O", 0.1204, 0.3231, 0.2794], ["O", 0.7478, 0.2178, 0.3077], ["Al", 0.786, 0.846, 0.689], ["Al", 0.9398, 0.3098, 0.7708], ["Al", 0.594, 0.6825, 0.4709], ["O", 0.6567, 0.4038, 0.3088], ["O", 0.2773, 0.7052, 0.7291], ["O", 0.5463, 0.8197, 0.7156], ["O", 0.1273, 0.8189, 0.6434], ["Al", 0.402, 0.0177, 0.5841], ["O", 0.8305, 0.1917, 0.8146], ["O", 0.8767, 0.9846, 0.3261], ["O", 0.3343, 0.0446, 0.4397], ["Al", 0.7705, 0.3619, 0.3294], ["H", 0.3199, 0.6265, 0.2218], ["H", 0.528, 0.7856, 0.2513], ["H", 0.4717, 0.1334, 0.2322], ["H", 0.801, 0.0153, 0.2349], ["H", 0.8501, 0.1853, 0.8497], ["H", 0.2215, 0.4692, 0.8908], ["H", 0.1855, 0.213, 0.9253], ["H", 0.3071, 0.8761, 0.8667]]}, "structure_after_r2scan": {"lattice_angstrom": [[12.271, 0.0, 0.0], [-6.135, 10.627, 0.0], [0.0, 0.0, 26.144]], "sites_fractional": [["Mo", 0.162, 0.6936, 0.0725], ["Te", 0.8281, 0.3591, 0.0032], ["Te", 0.8266, 0.358, 0.1423], ["Mo", 0.3266, 0.0239, 0.0722], ["Te", 0.9934, 0.6926, 0.0046], ["Te", 0.9935, 0.6911, 0.1417], ["Mo", 0.1615, 0.192, 0.0723], ["Te", 0.8296, 0.861, 0.0033], ["Te", 0.8262, 0.8584, 0.1424], ["Mo", 0.3262, 0.5241, 0.0715], ["Te", 0.9926, 0.1918, 0.0046], ["Te", 0.9943, 0.1918, 0.1414], ["Mo", 0.4921, 0.8591, 0.0711], ["Te", 0.1592, 0.5253, 0.0036], ["Te", 0.1608, 0.5256, 0.1409], ["Mo", 0.4942, 0.3625, 0.0715], ["Te", 0.1597, 0.0228, 0.0045], ["Te", 0.1617, 0.0259, 0.1419], ["Mo", 0.6641, 0.6931, 0.0714], ["Te", 0.3263, 0.3584, 0.0029], ["Te", 0.3274, 0.3598, 0.1412], ["Mo", 0.8256, 0.0241, 0.073], ["Te", 0.4944, 0.6919, 0.003], ["Te", 0.4963, 0.6925, 0.1388], ["Mo", 0.6627, 0.1935, 0.0719], ["Te", 0.326, 0.8586, 0.0024], ["Te", 0.3282, 0.8598, 0.1412], ["Mo", 0.8262, 0.5234, 0.0726], ["Te", 0.494, 0.1929, 0.0037], ["Te", 0.4946, 0.1952, 0.1389], ["Mo", 0.9929, 0.8593, 0.0735], ["Te", 0.6626, 0.5263, 0.0027], ["Te", 0.6609, 0.5264, 0.1413], ["Mo", 0.9927, 0.359, 0.0729], ["Te", 0.6612, 0.026, 0.0032], ["Te", 0.6566, 0.0241, 0.1406], ["O", 0.8001, 0.9531, 0.7332], ["Al", 0.5927, 0.1569, 0.4852], ["Al", 0.4674, 0.8327, 0.374], ["Er", 0.3286, 0.1776, 0.7542], ["Al", 0.2758, 0.7451, 0.2832], ["Al", 0.5384, 0.1638, 0.6881], ["O", 0.2676, 0.8056, 0.8276], ["Al", 0.0366, 0.5719, 0.3506], ["O", 0.8822, 0.6642, 0.5853], ["O", 0.8985, 0.1755, 0.4056], ["Er", 0.4613, 0.5309, 0.3676], ["Er", 0.9187, 0.1868, 0.3189], ["O", 0.1156, 0.1664, 0.351], ["Er", 0.2832, 0.8721, 0.6899], ["O", 0.5222, 0.2638, 0.732], ["Er", 0.2505, 0.5788, 0.449], ["Er", 0.0667, 0.1702, 0.4322], ["O", 0.8873, 0.7374, 0.2963], ["O", 0.2776, 0.0636, 0.8262], ["O", 0.7634, 0.0177, 0.5437], ["O", 0.4286, 0.174, 0.3526], ["O", 0.0049, 0.5403, 0.6783], ["O", 0.9551, 0.9382, 0.5735], ["Er", 0.2174, 0.3897, 0.7749], ["Al", 0.1565, 0.0959, 0.8436], ["Er", 0.5513, 0.3023, 0.5858], ["Al", 0.8676, 0.7784, 0.5499], ["O", 0.5098, 0.3873, 0.3984], ["O", 0.1848, 0.8124, 0.2661], ["O", 0.4861, 0.7094, 0.3541], ["O", 0.4172, 0.1163, 0.6403], ["Al", 0.6736, 0.8604, 0.5571], ["O", 0.3645, 0.7157, 0.2394], ["O", 0.6426, 0.611, 0.3296], ["O", 0.5174, 0.7853, 0.5845], ["O", 0.5739, 0.8113, 0.4937], ["O", 0.5349, 0.017, 0.4515], ["O", 0.514, 0.4383, 0.6291], ["O", 0.4008, 0.5776, 0.6581], ["O", 0.1216, 0.9615, 0.3085], ["O", 0.3865, 0.3578, 0.3083], ["Er", 0.7203, 0.0221, 0.4445], ["Al", 0.4357, 0.7841, 0.5282], ["Al", 0.3554, 0.9135, 0.46], ["O", 0.3823, 0.8867, 0.6224], ["O", 0.3527, 0.3591, 0.7219], ["O", 0.7696, 0.4911, 0.6905], ["Al", 0.0473, 0.4814, 0.6251], ["Er", 0.578, 0.9304, 0.6472], ["Er", 0.3988, 0.3861, 0.4938], ["Er", 0.3666, 0.692, 0.8305], ["O", 0.5545, 0.1279, 0.5543], ["O", 0.7132, 0.851, 0.6295], ["O", 0.1033, 0.1441, 0.6657], ["Er", 0.1389, 0.8749, 0.7965], ["Er", 0.5754, 0.6428, 0.6189], ["O", 0.3582, 0.7865, 0.4255], ["O", 0.1851, 0.2043, 0.794], ["O", 0.1013, 0.1477, 0.5154], ["O", 0.0393, 0.5663, 0.5725], ["Er", 0.9322, 0.6798, 0.6751], ["Al", 0.1436, 0.4479, 0.3225], ["O", 0.0162, 0.9524, 0.4075], ["O", 0.0174, 0.2337, 0.7437], ["O", 0.2833, 0.6573, 0.5235], ["O", 0.8926, 0.5205, 0.3176], ["O", 0.1754, 0.6003, 0.313], ["Al", 0.8772, 0.8698, 0.4438], ["O", 0.5222, 0.0239, 0.7144], ["Er", 0.9516, 0.2154, 0.6604], ["O", 0.659, 0.2624, 0.6468], ["O", 0.3666, 0.5872, 0.7671], ["O", 0.5459, 0.2618, 0.4653], ["Al", 0.932, 0.0576, 0.5397], ["O", 0.059, 0.7112, 0.7476], ["O", 0.5378, 0.8515, 0.8244], ["O", 0.3905, 0.9017, 0.5279], ["O", 0.7689, 0.3568, 0.3997], ["O", 0.4329, 0.5719, 0.4501], ["Er", 0.619, 0.0302, 0.2879], ["O", 0.9196, 0.7897, 0.4875], ["O", 0.1795, 0.8271, 0.4829], ["O", 0.8962, 0.3497, 0.6228], ["O", 0.2698, 0.4834, 0.853], ["Er", 0.0077, 0.0484, 0.7435], ["O", 0.0738, 0.5624, 0.4182], ["O", 0.8046, 0.0902, 0.251], ["O", 0.6192, 0.8549, 0.2648], ["O", 0.9959, 0.3922, 0.3502], ["O", 0.2058, 0.9887, 0.7244], ["Er", 0.5803, 0.4574, 0.7059], ["Al", 0.0478, 0.7933, 0.3003], ["O", 0.7574, 0.2058, 0.4859], ["Er", 0.1914, 0.7684, 0.5597], ["O", 0.13, 0.4072, 0.6464], ["O", 0.2857, 0.2263, 0.4426], ["Al", 0.4174, 0.2063, 0.4193], ["Er", 0.1056, 0.9809, 0.6324], ["O", 0.8913, 0.0072, 0.473], ["Er", 0.0092, 0.7068, 0.4369], ["O", 0.9395, 0.8685, 0.6863], ["Er", 0.7035, 0.4628, 0.4464], ["Al", 0.3921, 0.665, 0.7092], ["O", 0.7423, 0.3904, 0.5584], ["O", 0.7167, 0.7847, 0.4258], ["O", 0.0651, 0.4602, 0.7741], ["Al", 0.8832, 0.533, 0.5514], ["O", 0.6859, 0.6666, 0.6893], ["O", 0.0282, 0.9606, 0.814], ["Al", 0.0243, 0.9989, 0.343], ["O", 0.2754, 0.3897, 0.5572], ["Al", 0.1221, 0.3001, 0.5345], ["O", 0.8374, 0.2887, 0.7188], ["O", 0.2492, 0.4336, 0.3644], ["Al", 0.2293, 0.3034, 0.3211], ["O", 0.0796, 0.7359, 0.3576], ["O", 0.5966, 0.5336, 0.4937], ["Al", 0.8078, 0.3741, 0.6739], ["Er", 0.9217, 0.3567, 0.4354], ["O", 0.1302, 0.1458, 0.901], ["O", 0.469, 0.0687, 0.2584], ["O", 0.3932, 0.8717, 0.3232], ["O", 0.1074, 0.3592, 0.4739], ["O", 0.9771, 0.2132, 0.5695], ["Er", 0.3143, 0.9972, 0.3133], ["Er", 0.765, 0.2038, 0.5727], ["O", 0.3787, 0.2298, 0.5416], ["Al", 0.7829, 0.5926, 0.3289], ["O", 0.7073, 0.7403, 0.5431], ["Er", 0.2256, 0.0643, 0.5013], ["Er", 0.6958, 0.8063, 0.3322], ["Er", 0.6409, 0.9708, 0.7671], ["Er", 0.29, 0.3763, 0.6419], ["O", 0.6301, 0.9539, 0.3668], ["Al", 0.5072, 0.3343, 0.3335], ["O", 0.755, 0.0962, 0.6406], ["Al", 0.0964, 0.5915, 0.7344], ["O", 0.2396, 0.9773, 0.5712], ["O", 0.8197, 0.6167, 0.3966], ["O", 0.8931, 0.538, 0.4848], ["O", 0.1235, 0.3263, 0.2819], ["O", 0.7544, 0.2174, 0.3119], ["Al", 0.7784, 0.8357, 0.6875], ["Al", 0.9309, 0.3011, 0.7687], ["Al", 0.6003, 0.6797, 0.4738], ["O", 0.6611, 0.4045, 0.3125], ["O", 0.2574, 0.6879, 0.713], ["O", 0.532, 0.8112, 0.7116], ["O", 0.1211, 0.8053, 0.6411], ["Al", 0.4014, 0.0174, 0.5836], ["O", 0.8149, 0.1795, 0.8096], ["O", 0.8796, 0.9844, 0.3285], ["O", 0.3344, 0.0415, 0.4401], ["Al", 0.7745, 0.3616, 0.3324], ["H", 0.3299, 0.6309, 0.2272], ["H", 0.5343, 0.7896, 0.2553], ["H", 0.4909, 0.135, 0.2337], ["H", 0.8053, 0.0159, 0.2395], ["H", 0.828, 0.1723, 0.8454], ["H", 0.2346, 0.4401, 0.8847], ["H", 0.1997, 0.2063, 0.9211], ["H", 0.3291, 0.8811, 0.8453]]}, "definitions": "The barrier for holes is the channel's valence edge less the insulator's, and that for electrons is the insulator's conduction edge less the channel's. By our own rule, the glass's valence edge passes over one filled level for every 20 anions, which in oxides usually puts it 0.2 to 0.7 eV under the highest, and with nitrogen can put it further. Its conduction edge passes over up to as many empty levels that are spread over fewer than ten atoms.", "run_times": ["r²SCAN and HSE06 on the channel in our DFT code, 2 runs (3 to 12 atoms): 17 to 235 s each on 16 vCPUs (AMD EPYC, Intel Xeon).", "melt, quench and vibrations of the glass with PET-MAD, 6 runs (110 atoms): 2,322 to 3,211 s each on 4 vCPUs (AMD EPYC).", "r²SCAN relaxation of the glass in our DFT code, 6 runs (110 atoms): 105 to 1,560 s each on 16 vCPUs (AMD EPYC, Intel Xeon).", "levels of the glass in our DFT code, once with HSE06 and twice with dielectric-dependent PBE0, 6 runs (110 atoms): 203 to 401 s each on 16 vCPUs (AMD EPYC, Intel Xeon).", "melt and quench of the film with PET-MAD, 16 runs (162 atoms): 2,057 to 3,717 s each on 4 vCPUs (AMD EPYC).", "relaxation of the sheet on the film with PET-MAD and D3, 16 runs (198 atoms): 492 to 860 s each on 4 vCPUs (AMD EPYC, Intel Xeon).", "r²SCAN+rVV10 relaxation of the stack in our DFT code, 15 runs (198 atoms): 114 to 372 s each on 16 vCPUs (AMD EPYC, Intel Xeon).", "r²SCAN+rVV10 relaxation of the stack in our DFT code, with no result as it stopped with an error, 2 runs: 229 to 234 s each on 16 vCPUs (AMD EPYC)."]}